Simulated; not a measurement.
{"formula": "ZnMoTeO6", "space_group": "P2_12_12", "property": "point defect", "of": {"defect": "Fe on Zn's site"}, "method": {"name": "HSE06 supercell at one k-point, with the atoms held where r²SCAN+rVV10 left them after a search in PBEsol, and corrected for its size", "program": "VASP 6.6.1, with our DFT code for the band gap and the permittivities, and pydefect 0.10.1 for the correction", "known_error": "Twelve levels of V to Ni in five semiconductors, none an oxide or halide, lay 0.2 eV too near the valence band on average and up to 0.75."}, "notes": ["Charges from +4 to −2 were calculated, in a supercell of 72 atoms whose images lie 10.3 Å apart. There, at one mean-value k-point, away from Γ, VASP relaxed 38 defect structures with PBEsol, and then, with r²SCAN+rVV10, the best at each charge that the defect held. A relaxation stops, often at its first step in the second functional, once it is predicted to gain under 4 meV more in the first or 8 meV in the second, and that gain is counted. One that runs out of steps may have up to 50 meV left. The size correction (after Kumagai and Oba) uses a static permittivity of 7 to 23 by axis.", "Where Fe has a partly filled d or f shell, its levels are less sure, since its structures and spins come from semilocal functionals, and a hybrid too can misplace such a shell.", "An electron that might trap itself beside it wasn't sought. Only the nearest neighbours are listed, so longer bonds may be left out.", "In such a compound of Mo, HSE06's gap may be too wide as well as too narrow, and the levels' depths err with it.", "The remaining notes are on the crystal's structure and ground state.", "In a wide-gap oxide of Ti, V, Nb, Ta, Mo or W, the gap in r²SCAN+rVV10 is typically 0 to 15% below the measured edge of absorption, by our tests."], "structure": {"cell": {"a": 5.019, "b": 5.241, "c": 8.812}, "sites": [["Zn", "2a", 0, 0, 0.0237], ["Mo", "2b", 0, 0.5, 0.6892], ["Te", "2b", 0, 0.5, 0.2478], ["O", "4c", 0.1523, 0.2845, 0.5721], ["O", "4c", 0.2238, 0.6745, 0.1072], ["O", "4c", 0.2367, 0.1772, 0.2068]], "relaxed_in": "r²SCAN+rVV10", "starting_structure": "a measured one from the Crystallography Open Database"}, "values": {"host_band_gap_eV": 4.13, "stable_charges": [1, 0], "transition_levels": [{"charges": "+1/0", "above_valence_band_eV": 2.3, "below_conduction_band_eV": 1.83}]}, "ground_state": {"method": "r²SCAN+rVV10", "program": "our DFT code", "energy_above_hull_meV_per_atom": 13, "magnetic_order": "none"}, "notes_on_the_results": {"notes": ["VASP then ran HSE06 on six of the defect's structures and on the perfect cell, with the atoms held. Those are the states that were stable in r²SCAN or might become so, with any other spin that lay lowest in PBEsol but that neither of the two could hold, and the hybrid hasn't tested any other charge. The valence-band top is the perfect cell's highest level, moved by r²SCAN's step from its k-point to the true top, and the gap of 4.1 eV is HSE06's by our DFT code. These values leave out spin–orbit coupling, which narrows the ground state's gap by 0.03 eV.", "As the Fermi level rises through the gap, the defect's charge goes from +1 to 0. (+1/0) lies 2.30 eV above the valence-band top and 1.83 eV below the conduction-band bottom. No negative state was found to be stable in the gap.", "Counting from the valence-band top, the study from r²SCAN+rVV10's energies, in the same gap, has (+3/+2) at 0.06 eV; (+2/+1) at 0.28 eV; (+1/0) at 2.61 eV.", "At a charge of 0, with four unpaired electrons and 95% of the atoms' spin on one Fe, it has 6 O at 2.05 to 2.19 Å, where Zn had 6 O at 2.02 to 2.21 Å. At a charge of +1, with five unpaired electrons and 88% of the atoms' spin on one Fe, it has 6 O at 1.95 to 2.13 Å, where Zn had 6 O at 2.02 to 2.21 Å.", "These further numbers aren't settled. A state at a charge of −2 isn't counted, since a carrier is held only weakly or loosely, and a distortion that wasn't calculated might trap it. If it is counted, then by HSE06's own states, at +4, +3, +2, +1, 0 and −2, the uncounted state at a charge of −2 misses being stable by 0.37 eV. The energy of so spread an electron depends on the cell. At its one k-point, the perfect crystal's lowest empty level lies 0.18 eV above the conduction-band bottom, and the electron gains up to 0.14 eV by exchange with itself."]}, "run_times": {"this_property": ["Our DFT code, r²SCAN single point, 2 runs (18 atoms): 11 s (48 k-points) and 30 s (150 k-points) on 4 vCPUs (Intel Xeon 6975P-C).", "Our DFT code, r²SCAN single point with band energies (18 atoms, 48 k-points, bands at 71 k-points): 10 s on 16 vCPUs (AMD EPYC).", "Our DFT code, r²SCAN single point with band energies, 3 runs (18 atoms): from 12 s (48 k-points, bands at 17 k-points) to 40 s (48 k-points, bands at 46 k-points) on 4 vCPUs (Intel Xeon), summing to 71 s.", "Our DFT code, HSE06 single point with band energies (18 atoms, 24 k-points, bands at 7 k-points): 1.7 min on 16 vCPUs (AMD EPYC).", "Our DFT code, r²SCAN DFPT Γ-point phonons, permittivity and Born charges with their ground state (18 atoms, 48 k-points, further k-points of its own for the field's response): 4.5 min on 4 vCPUs (Intel Xeon Platinum 8488C).", "pydefect, finite-size charge corrections, 46 runs: 2 to 3 s each on 4 vCPUs, summing to 1.7 min.", "Its runs, timed or not, include those on the perfect crystal, and the semilocal search for the defect's structures."]}}